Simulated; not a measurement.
{"material": "CdS/InP on InP(110)", "family": "junctions between semiconductors of different families", "design": {"substrate": "InP", "face": "110", "first": "CdS", "second": "InP"}, "junction": "CdS/InP on InP(110)", "substrate": "InP", "face": "110", "method": "VASP. Each layer is strained to the substrate's lattice and relaxed in r²SCAN+rVV10. Its band edges are HSE06's, plus the shift that spin–orbit coupling gives the valence edge in r²SCAN. A superlattice of the two, relaxed in r²SCAN, lines them up. An alloy's conduction edge is the centre of its lowest unfolded valley.", "check_against_measurements": {"summary": "Against 14 measured junctions between families, the barrier for holes missed by 0.38 eV on average and by up to 0.75. Ten have germanium or its tin alloy as one side, six of them from one laboratory, and all ten steps came out too large in size. Only two join a III–V to a II–VI, and both came out about 0.2 eV too small. The other two, with silicon and copper chloride, came out 0.6 eV too small, and silicon-rich layers were left out of these rules after that was seen. Ten were measured on (001), where the offset depends on the interface's make-up, and all were calculated on (110). Barriers for electrons missed by 0.34 on average, their changes were no better than predicting none, and the gaps weren't scored.", "properties": {"barrier for holes": {"bar": "missed, with values 0.38 eV off on average against a bar of 0.34, though its error in a change is 0.17 where predicting no change has 0.49", "least_change_taken_as_resolved": "0.65 eV"}}, "failed": {"barrier for electrons": "an error in a change of 0.34 eV, against a bar of 0.17 and 0.33 for predicting no change"}}, "limits": "The atoms are at rest and the interfaces abrupt. Each layer is taken as coherent and uniform, whether or not it could be grown so. This method's gaps are mostly too small, by up to about 0.3 eV in cubic III–V compounds, 0.5 in cubic II–VI ones and 0.9 in ZnO, so it can close a narrow gap that is really open. Real interfaces between families mix and dope each other, which is left out.", "definition": "A barrier is the step in energy that a carrier meets in passing from the first layer into the second, as the mean of the superlattice's two interfaces. For electrons it is the second layer's conduction edge less the first's, and for holes the first layer's valence edge less the second's.", "barriers_eV": {"HSE06": {"electrons": 0.208, "holes": -0.89}, "HSE06 with spin–orbit coupling": {"electrons": 0.208, "holes": -0.91}}, "alignment_as_calculated": "of type II, with electrons in the first layer and holes in the second, whose edges lie 1.18 eV apart, though its smaller barrier is near enough to zero for the method's error to change the type", "first_layer": {"material": "CdS", "cell": "four atoms", "unstrained_a_by_Vegards_law_A": 5.863, "mean_strain_in_plane_percent": 0.38, "strain_along_growth_axis_percent": -0.43, "mean_tensile_stress_in_plane_GPa": 0.3, "mean_bond_lengths_A": {"Cd–S": 2.541}, "band_gap_eV": {"HSE06": 2.094, "HSE06 with spin–orbit coupling": 2.087}, "HSE06_valleys_above_conduction_edge_eV": {"Γ": [-0.0], "L": [1.93, 1.93, 1.98, 1.98], "X": [2.35, 2.35, 2.36], "Δ": [2.46, 2.46, 2.47]}, "r2SCAN_splitting_of_top_two_valence_bands_eV": 0.024, "structure_before_relaxing": {"cell_A": [[4.161, 0.0, 0.0], [0.0, 5.885, 0.0], [0.0, 0.0, 4.136]], "symbols": ["Cd", "S", "Cd", "S"], "positions_A": [[0.0, 0.0, 1.034], [0.0, 1.471, 3.102], [2.081, 2.942, 3.102], [2.081, 4.414, 1.034]]}, "structure_after_relaxing": {"cell_A": [[4.161, 0.0, 0.0], [0.0, 5.885, 0.0], [0.0, 0.0, 4.128]], "symbols": ["Cd", "S", "Cd", "S"], "positions_A": [[0.0, -0.005, 1.032], [-0.0, 1.477, 3.096], [2.081, 2.937, 3.096], [2.081, 4.419, 1.032]]}}, "second_layer": {"material": "InP", "cell": "four atoms", "unstrained_a_by_Vegards_law_A": 5.885, "mean_strain_in_plane_percent": 0.0, "strain_along_growth_axis_percent": -0.0, "mean_tensile_stress_in_plane_GPa": -0.0, "mean_bond_lengths_A": {"In–P": 2.548}, "band_gap_eV": {"HSE06": 1.411, "HSE06 with spin–orbit coupling": 1.384}, "HSE06_valleys_above_conduction_edge_eV": {"Γ": [0.0], "L": [0.81, 0.81, 0.81, 0.81], "X": [0.97, 0.97, 0.97], "Δ": [1.04, 1.04, 1.04]}, "r2SCAN_splitting_of_top_two_valence_bands_eV": 0.0, "structure_before_relaxing": {"cell_A": [[4.161, 0.0, 0.0], [0.0, 5.885, 0.0], [0.0, 0.0, 4.161]], "symbols": ["In", "P", "In", "P"], "positions_A": [[0.0, 0.0, 1.04], [0.0, 1.471, 3.121], [2.081, 2.942, 3.121], [2.081, 4.414, 1.04]]}, "structure_after_relaxing": {"cell_A": [[4.161, 0.0, 0.0], [0.0, 5.885, 0.0], [0.0, 0.0, 4.161]], "symbols": ["In", "P", "In", "P"], "positions_A": [[0.0, 0.0, 1.04], [0.0, 1.471, 3.121], [2.081, 2.942, 3.121], [2.081, 4.414, 1.04]]}}, "superlattice_before_relaxing": {"cell_A": [[4.161, 0.0, 0.0], [0.0, 5.885, 0.0], [0.0, 0.0, 33.157]], "symbols": ["Cd", "S", "Cd", "S", "Cd", "S", "Cd", "S", "Cd", "S", "Cd", "S", "Cd", "S", "Cd", "S", "In", "P", "In", "P", "In", "P", "In", "P", "In", "P", "In", "P", "In", "P", "In", "P"], "positions_A": [[0.0, 5.88, 1.032], [0.0, 1.477, 3.096], [2.081, 2.937, 3.096], [2.081, 4.419, 1.032], [0.0, 5.88, 5.16], [0.0, 1.477, 7.224], [2.081, 2.937, 7.224], [2.081, 4.419, 5.16], [0.0, 5.88, 9.288], [0.0, 1.477, 11.352], [2.081, 2.937, 11.352], [2.081, 4.419, 9.288], [0.0, 5.88, 13.416], [0.0, 1.477, 15.48], [2.081, 2.937, 15.48], [2.081, 4.419, 13.416], [0.0, 0.0, 17.552], [0.0, 1.471, 19.633], [2.081, 2.942, 19.633], [2.081, 4.414, 17.552], [0.0, 0.0, 21.713], [0.0, 1.471, 23.794], [2.081, 2.942, 23.794], [2.081, 4.414, 21.713], [0.0, 0.0, 25.875], [0.0, 1.471, 27.955], [2.081, 2.942, 27.955], [2.081, 4.414, 25.875], [0.0, 0.0, 30.036], [0.0, 1.471, 32.117], [2.081, 2.942, 32.117], [2.081, 4.414, 30.036]]}, "superlattice_after_relaxing": {"cell_A": [[4.161, 0.0, 0.0], [0.0, 5.885, 0.0], [0.0, 0.0, 33.157]], "symbols": ["Cd", "S", "Cd", "S", "Cd", "S", "Cd", "S", "Cd", "S", "Cd", "S", "Cd", "S", "Cd", "S", "In", "P", "In", "P", "In", "P", "In", "P", "In", "P", "In", "P", "In", "P", "In", "P"], "positions_A": [[0.0, 5.869, 0.96], [0.0, 1.372, 3.103], [2.081, 2.83, 3.087], [2.081, 4.343, 1.02], [0.0, 5.783, 5.168], [-0.0, 1.384, 7.229], [2.081, 2.846, 7.216], [2.081, 4.321, 5.145], [-0.0, 5.789, 9.296], [-0.0, 1.379, 11.367], [2.081, 2.841, 11.344], [2.081, 4.326, 9.283], [-0.0, 5.773, 13.425], [-0.0, 1.4, 15.492], [2.081, 2.926, 15.551], [2.081, 4.315, 13.408], [-0.0, 0.015, 17.629], [-0.0, 1.577, 19.632], [2.081, 3.049, 19.639], [2.081, 4.474, 17.544], [-0.0, 0.098, 21.712], [-0.0, 1.57, 23.79], [2.081, 3.039, 23.8], [2.081, 4.512, 21.724], [0.0, 0.096, 25.868], [0.0, 1.569, 27.944], [2.081, 3.04, 27.957], [2.081, 4.512, 25.878], [0.0, 0.106, 30.029], [0.0, 1.531, 32.124], [2.081, 2.958, 32.04], [2.081, 4.519, 30.036]]}, "run_times": ["r²SCAN+rVV10 relaxation of a strained layer in VASP, 2 runs (4 atoms): 53 to 118 s each on 16 vCPUs (AMD EPYC, Intel Xeon).", "r²SCAN and HSE06 levels of a strained layer in VASP, 2 runs (4 atoms): 90 to 110 s each on 16 vCPUs (AMD EPYC, Intel Xeon).", "r²SCAN levels of a strained layer, without and with spin–orbit coupling, in VASP, 2 runs (4 atoms): 52 to 64 s each on 16 vCPUs (AMD EPYC, Intel Xeon).", "r²SCAN relaxation of the superlattice in VASP (32 atoms): 839 s on 16 vCPUs (Intel Xeon)."]}